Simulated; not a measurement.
{"formula": "Ag2Au8Zn", "space_group": "C2/m", "property": "Bader charges", "method": {"name": "r²SCAN, with Bader's analysis of the density", "program": "our DFT code", "known_error": "In our tests on over 100 crystals, our DFT code's and VASP's mean charges of an element differed by 0.01 e in the median, and by about 0.3 e at most, in perchlorates, where our DFT code's match a calculation with all the electrons."}, "notes": ["A Bader charge is not an oxidation state: in a salt it's usually smaller, and in an alloy it also counts how the atoms share the space.", "Our own script averages the atoms' charges, and gives any maximum of the density on a bond between two like atoms of a non-metal or metalloid to those atoms.", "Electrons between the atoms, as in an electride, count as an atom's unless the density has a maximum there.", "The values leave out spin–orbit coupling."], "values": {"mean_charges_e": {"Ag": 0.26, "Au": -0.16, "Zn": 0.73}, "mean_basin_volumes_Å3": {"Ag": 15.5, "Au": 18.3, "Zn": 11.5}}, "structure": {"cell": {"a": 14.741, "b": 4.107, "c": 6.472, "beta": 105.27}, "sites": [["Ag", "4i", 0.2754, 0, 0.3676], ["Au", "4i", 0.0896, 0, 0.4402], ["Au", "4i", 0.1798, 0, 0.9095], ["Au", "4i", 0.3651, 0, 0.8243], ["Au", "4i", 0.4548, 0, 0.2695], ["Zn", "2a", 0, 0, 0]], "relaxed_in": "r²SCAN", "starting_structure": "a calculated one from the Alexandria database"}, "ground_state": {"method": "r²SCAN", "program": "our DFT code", "energy_above_hull_meV_per_atom": 13, "magnetic_order": "none"}, "run_times": {"this_property": ["Our DFT code, r²SCAN single point with Bader charges (11 atoms, 512 k-points): 20 s on 16 vCPUs (AMD EPYC)."]}}